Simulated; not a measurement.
{"formula": "GaGeSe", "space_group": "R-3m", "property": "band gap", "method": {"name": "HSE06, without phonons or spin–orbit coupling, but for the values that name the coupling", "program": "dft", "known_error": "In our tests on 150 semiconductors to which it gave 1 to 4 eV, HSE06 missed the measured gap by 0.3 eV on average, and was up to about 1 eV too narrow in ionic ones."}, "notes": ["Coordinates of k are in the reciprocal axes of the conventional cell."], "structure": {"cell": {"a": 3.865, "c": 33.489}, "sites": [["Ga", "6c", 0, 0, 0.2519], ["Ge", "6c", 0, 0, 0.1796], ["Se", "6c", 0, 0, 0.382]], "relaxed_in": "r²SCAN+rVV10", "starting_structure": "a calculated one, made by putting other elements into a structure from the Materials Project or the Crystallography Open Database and relaxing it with the learned potential PET-OMat"}, "values": {"band_gap_eV": 1.02, "gap_type": "direct", "valence_top_at": "zone-boundary point k = (0, 0, 1.5)", "conduction_bottom_at": "zone-boundary point k = (0, 0, 1.5)", "least_direct_gap_eV": 1.02, "band_gap_with_spin_orbit_eV": 0.98}, "ground_state": {"method": "r²SCAN+rVV10", "program": "dft", "energy_above_hull_meV_per_atom": 8, "band_gap_eV": 0.64, "magnetic_order": "none"}, "notes_on_the_results": {"notes": ["The gap with spin–orbit coupling is HSE06's, less the 0.04 eV that the coupling takes from the gap in r²SCAN on this structure."]}, "run_times": {"this_property": ["HSE06 single point with band energies (6 atoms, 98 k-points, bands at 2 k-points): 23 s on 16 vCPUs (AMD EPYC).", "r²SCAN single point, 2 runs (6 atoms): 5 s (100 k-points) and 10 s (338 k-points) on 4 vCPUs (AMD EPYC).", "r²SCAN single point with band energies, 2 runs (6 atoms, 169 k-points): 7 s (bands at 3 k-points) and 10 s (bands at 88 k-points) on 4 vCPUs (AMD EPYC).", "r²SCAN+SOC single point with band energies (6 atoms, 98 k-points, with a search for the band edges over many further k-points): 7 s on 16 vCPUs (AMD EPYC).", "Together these used 10 vCPU-minutes.", "Of these, the runs added for a study of the band edges with spin–orbit coupling (methods run: r²SCAN, r²SCAN+SOC) used 4.0 vCPU-minutes.", "A calculation may also rest on runs that weren't added for it."]}}